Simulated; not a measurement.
{"formula": "LiLa2HO3", "space_group": "Immm", "property": "band gap", "method": {"name": "HSE06, without phonons or spin–orbit coupling, but for the values that name the coupling", "program": "dft", "known_error": "In our tests on 150 semiconductors to which it gave 1 to 4 eV, HSE06 missed the measured gap by 0.3 eV on average, and was up to about 1 eV too narrow in ionic ones."}, "notes": ["HSE06's band edges were sought on its k-mesh, at points where the ground state's bands lie at or near their edges, and where its own levels pointed to a narrower gap. So a place that symmetry doesn't fix is usually taken from those bands, and is only rough.", "Coordinates of k are in the reciprocal axes of the conventional cell."], "values": {"band_gap_eV": 3.13, "gap_type": "indirect", "valence_top_at": "zone-boundary point k = (0, 0.5, 0.5)", "conduction_bottom_at": "near k = (0, 0, 0.5)", "least_direct_gap_eV": 3.96, "least_direct_gap_at": "zone-boundary point k = (0, 0, 1)", "band_gap_with_spin_orbit_eV": 3.14}, "structure": {"cell": {"a": 3.569, "b": 3.77, "c": 12.906}, "sites": [["Li", "2a", 0, 0, 0], ["La", "4i", 0, 0, 0.3636], ["O", "2d", 0.5, 0, 0.5], ["O", "4i", 0, 0, 0.1768], ["H", "2b", 0, 0.5, 0.5]], "relaxed_in": "r²SCAN", "starting_structure": "a calculated one from the Materials Project"}, "ground_state": {"method": "r²SCAN", "program": "dft", "energy_above_hull_meV_per_atom": 0, "band_gap_eV": 2.36, "magnetic_order": "none"}, "notes_on_the_results": {"notes": ["The gap with spin–orbit coupling is HSE06's, plus the 0.01 eV that the coupling adds to the gap in r²SCAN on this structure."]}, "run_times": {"this_property": ["HSE06 single point with band energies (7 atoms, 144 k-points, bands at 1 k-point): 10 s on 16 vCPUs (AMD EPYC).", "r²SCAN+SOC single point with band energies (7 atoms, 100 k-points, with a search for the band edges over many further k-points): 6 s on 16 vCPUs (AMD EPYC).", "Together these used 4.3 vCPU-minutes.", "Of these, the runs added for a study of the band edges with spin–orbit coupling (methods run: r²SCAN+SOC) used 96 vCPU-seconds.", "A calculation may also rest on runs that weren't added for it."]}}